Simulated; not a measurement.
{"material": "amorphous AlN", "defect": "Si in place of Al", "method": "These results are calculated by density functional theory, in the hybrid HSE06 unless a key names another functional. The film is modelled by 6 periodic cells, with no surface, which were chosen from 12 for a low energy and a wide gap. First the learned potential PET-MAD-S 1.6 quenched them from the melt at about 100 K/ps, with springs to keep hot anions from pairing. r²SCAN then aged each by keeping whichever of over 100 local disturbances lowered it, and r²SCAN+rVV10 relaxed it to zero stress. Plain r²SCAN then relaxed its atoms once more. Each site is a random Al atom of a cell. The film only relaxes about the defect, and isn't melted or annealed with it, so an impurity that was there during growth may be bonded otherwise. Our plane-wave PAW DFT code relaxed each charge at fixed volume and spin, first in r²SCAN (500 eV) from distorted starts and from the neighbouring charges' structures, and then in HSE06 (450 eV) from the best of those, at the k-point (¼, ¼, ¼), with Γ too for the band edges. Spin–orbit coupling and zero-point motion are left out. Charged cells have Kumagai and Oba's correction, and vertical levels that of Gake et al., both in our own code, with the film's dielectric constants from perturbation theory in r²SCAN, at Γ in one to three of its cells.", "known_error": "In our tests, mostly on vacancies, H and main-group guests in oxides and nitrides, a site's thermodynamic level in HSE06 moved by 0.05 eV in VASP at the same structures (root mean square), by 0.2 in a cell four times as large, and by 0.2 with 60% more starts, which moved a mean of six sites by 0.1. Most hardly moved, and a few by 1 eV or more. Those starts moved HSE06's vertical levels by 0.4 eV, and formation energies in both HSE06 and r²SCAN by 0.2, apart from two sites in Si₃N₄. Where we compared them, HSE06's gaps of such cells lay from about 1.5 eV under measured ones (SiO₂ and AlN) to about 1 over (Nb₂O₅), so whether a level near an edge is in a real film's gap isn't settled.", "check_against_measurements": "We found no measured level of an identified defect in an amorphous nitride. In HSE06, eleven vertical levels in amorphous oxides were 0.9 eV from measured absorption, photoemission and detrapping energies (root mean square), which misses our bar of 0.6, though an absorption also has the attraction that these leave out. The error in a change was 1.2 eV, against 2.1 for predicting none. HSE06's thermodynamic levels in two silicate glasses failed against redox potentials in melts: under 80% of pairs were in order, and changes were worse than predicting none. A melt compensates each charge and these cells don't, and the errors follow the defect's charge, by about 1 eV for each unit.", "definitions": "A level is the Fermi level at which two relaxed charges are equal in energy, whatever barrier lies between them. A vertical level keeps the atoms of its first charge, and has no attraction between electron and hole. Each method's edges are its own highest filled and lowest empty levels of the same cell with nothing added. They can be tail states, and they and the film's own traps can lie on the miscoordinated atoms that a fast quench leaves. U is the level at which a charge gains an electron less that at which it loses one. It is given only at sites where every carrier is on or beside the defect, and the spin on the Si changes in both steps with no bond between anions made or broken, so its mean needn't be the difference of the mean levels. A carrier counts as spread if under about half of it lies in a sphere of 15 atoms' volume. So small a cell can't hold a shallow, hydrogen-like state. A state with no unpaired electron is spin-restricted. Each method has its own state of each charge, which is the lowest that it found, except that one with a spread carrier has to be 0.7 eV lower to count, and one with a carrier trapped elsewhere 0.5 eV. Charges that weren't tried can be lower, as the film itself can trap further carriers. A bond is any contact within 0.45 Å of the covalent radii's sum that no third atom bridges at over 80°. Formation energies have the Fermi level at the method's own valence edge, and exchange atoms with Si and fcc Al. They leave out what the glass itself gained, where undoing the defect shows a gain. If the Si held all the change, its formal valence would be the charge plus 3. An atom's spin or share is that in its Voronoi cell.", "charges_tried": ["+1", "0", "−1"], "site": "3 of 6", "place_angstrom": [3.23, 1.11, 2.06], "bonds_of_the_Al_that_was_there_in_r2scan": "N at 1.83, N at 1.86, N at 1.93, N at 2.00 Å", "the_host_cells_atoms_by_number_of_bonds_in_r2scan": {"Al": {"4": 52, "5": 2}, "N": {"3": 3, "4": 48, "5": 3}}, "structure_before_relaxing_made_from_the_r2scan_host": {"lattice_angstrom": [[10.705, 0.008, -0.05], [0.007, 10.596, -0.036], [-0.052, -0.034, 10.426]], "positions_angstrom": {"Al1": [0.18, 5.6, 6.19], "Al2": [9.74, 8.95, 0.03], "Al3": [0.81, 7.41, 4.49], "Al4": [8.64, 6.79, 5.51], "Al5": [7.85, 10.58, 8.71], "Al6": [9.98, 5.23, 3.28], "Al7": [3.62, 3.82, 0.92], "Al8": [7.0, 4.4, 2.62], "Al9": [1.84, 9.58, 0.05], "Al10": [10.07, 8.92, 7.12], "Al11": [5.59, 8.86, 8.34], "Al12": [6.46, 2.64, 7.84], "Al13": [5.96, 7.33, 3.9], "Al14": [3.19, 8.7, 2.7], "Al15": [0.47, 6.68, 9.17], "Al16": [4.3, 9.15, 5.43], "Al17": [2.91, 1.41, 4.51], "Al18": [7.41, 5.04, 7.98], "Al19": [2.12, 4.31, 3.84], "Al20": [-0.01, 2.29, 3.28], "Al21": [10.33, 1.39, 9.77], "Al22": [5.8, 7.03, 6.64], "Al23": [6.03, 1.78, 0.34], "Al24": [1.86, 9.56, 5.66], "Al25": [9.73, 3.55, 8.34], "Al26": [4.44, 5.4, 8.62], "Al27": [6.27, 4.8, 10.29], "Al28": [8.94, 8.24, 2.96], "Al29": [2.64, 1.92, 9.81], "Al30": [7.32, 9.58, 5.58], "Al31": [3.19, 8.3, 8.06], "Al32": [1.85, 4.06, 8.41], "Al33": [8.57, 0.94, 3.85], "Al34": [0.53, 4.23, 0.77], "Al35": [9.81, 0.95, 6.47], "Al36": [3.13, 6.24, 6.01], "Al37": [1.28, 0.94, 7.89], "Al38": [5.68, 10.45, 3.06], "Al39": [5.76, 1.91, 4.73], "Al40": [8.4, 3.54, 5.39], "Al41": [3.64, 7.24, 0.07], "Al42": [3.62, 3.23, 6.63], "Al43": [4.62, 9.96, 0.2], "Al44": [8.93, 6.2, 0.75], "Al45": [4.25, 5.97, 2.02], "Al46": [0.58, 10.03, 2.76], "Al47": [4.13, 0.78, 7.37], "Al48": [8.62, 3.26, 1.11], "Al49": [0.91, 7.22, 1.64], "Al50": [5.06, 4.71, 4.13], "Al51": [6.83, 8.67, 0.51], "Al52": [8.11, 7.39, 8.66], "Al53": [8.48, 0.32, 1.46], "N54": [9.85, 3.17, 10.23], "N55": [0.58, 10.27, 6.71], "N56": [6.72, 3.4, 0.99], "N57": [0.59, 3.99, 2.74], "N58": [9.0, 1.91, 2.27], "N59": [4.45, 5.41, 0.15], "N60": [7.79, 5.81, 9.69], "N61": [6.46, 10.6, 1.27], "N62": [7.19, 8.9, 9.14], "N63": [4.9, 6.19, 5.27], "N64": [6.61, 1.32, 9.07], "N65": [4.46, 1.24, 3.45], "N66": [10.4, 7.02, 3.04], "N67": [0.54, 9.0, 1.15], "N68": [2.75, 3.11, 5.08], "N69": [5.2, 2.13, 6.54], "N70": [2.11, 7.81, 9.44], "N71": [4.82, 8.82, 3.64], "N72": [5.82, 8.92, 6.45], "N73": [8.43, 8.01, 1.15], "N74": [1.66, 8.97, 3.89], "N75": [5.11, 8.23, 0.43], "N76": [7.69, 7.96, 4.39], "N77": [6.9, 0.4, 4.43], "N78": [9.37, 5.09, 5.05], "N79": [5.91, 5.89, 2.78], "N80": [3.18, 10.01, 1.32], "N81": [4.1, 2.0, 0.57], "N82": [2.02, 3.67, 10.25], "N83": [10.42, 1.91, 7.93], "N84": [4.74, 7.16, 8.19], "N85": [9.12, 0.07, 10.19], "N86": [3.3, 0.11, 5.81], "N87": [2.81, 7.11, 1.82], "N88": [0.28, 5.02, 7.99], "N89": [6.64, 3.56, 4.31], "N90": [1.51, 1.14, 3.07], "N91": [8.14, 3.51, 7.27], "N92": [2.87, 8.1, 6.28], "N93": [10.35, 7.49, 5.97], "N94": [7.57, 6.6, 7.03], "N95": [9.39, 10.05, 2.99], "N96": [3.17, 4.89, 7.42], "N97": [8.66, 4.9, 2.04], "N98": [3.66, 4.38, 2.74], "N99": [1.35, 0.59, 9.76], "N100": [5.85, 4.27, 8.54], "N101": [9.58, 2.03, 4.94], "N102": [4.12, 9.98, 8.68], "N103": [2.76, 2.12, 7.95], "N104": [9.89, 8.01, 8.79], "N105": [0.11, 6.04, 0.43], "N106": [8.57, 10.18, 6.89], "N107": [1.65, 5.79, 4.98], "Si108": [3.23, 1.11, 2.06]}}, "gap_in_hse06_ev": 3.42, "gap_in_r2scan_ev": 2.65, "levels": [{"charges": "+1/0", "above_valence_edge_in_hse06_ev": 2.96, "below_conduction_edge_in_hse06_ev": 0.46, "above_valence_edge_in_r2scan_ev": 2.27}, {"charges": "0/−1", "above_valence_edge_in_hse06_ev": 1.9, "below_conduction_edge_in_hse06_ev": 1.53, "above_valence_edge_in_r2scan_ev": 1.39}, {"charges": "+1/−1", "above_valence_edge_in_hse06_ev": 2.43, "below_conduction_edge_in_hse06_ev": 1.0, "above_valence_edge_in_r2scan_ev": 1.83}], "vertical_levels": [{"from_charge": "0", "to_charge": "+1", "above_valence_edge_in_hse06_ev": 1.14, "below_conduction_edge_in_hse06_ev": 2.29}, {"from_charge": "0", "to_charge": "−1", "above_valence_edge_in_hse06_ev": 3.71, "below_conduction_edge_in_hse06_ev": -0.29, "notes_on_hse06": ["Here it lies within the conduction band."]}, {"from_charge": "−1", "to_charge": "0", "above_valence_edge_in_hse06_ev": 0.46, "below_conduction_edge_in_hse06_ev": 2.96}], "u_by_charge_in_hse06_ev": {"0": -1.06}, "states_in_hse06": [{"charge": "+1", "unpaired_electrons": 0, "lowest_of_the_charges_tried_at_fermi_levels": "below 2.43 eV", "formation_energy_in_r2scan_ev": -0.21, "correction_included_in_hse06_ev": 0.2, "bonds_of_the_added_Si": "N at 1.73, N at 1.74, N at 1.80, N at 1.85 Å", "unpaired_electrons_tried_in_either_method": [0], "starts": {"HSE06": 1, "r²SCAN": 7}, "largest_force_ev_per_angstrom": 0.024, "relaxed_positions_of_atoms_that_moved_over_0.15_angstrom": {"N81": [3.99, 1.97, 0.71], "N90": [1.62, 1.15, 2.96]}}, {"charge": "0", "unpaired_electrons": 1, "carriers": "on or beside the defect", "formation_energy_in_r2scan_ev": 2.06, "bonds_of_the_added_Si": "N at 1.76, N at 1.79, N at 1.97, N at 2.07 Å", "atoms_with_most_spin": [{"atom": "Si108", "spin": 0.4}, {"atom": "N81", "spin": 0.16, "from_the_added_atom_angstrom": 2.1, "bonds": "Al at 1.87, Al at 1.93, Al at 2.07, Si at 2.07, Al at 2.18 Å"}, {"atom": "N90", "spin": 0.12, "from_the_added_atom_angstrom": 2.0, "bonds": "Al at 1.93, Al at 1.95, Al at 1.97, Si at 1.97 Å"}], "unpaired_electrons_tried_in_either_method": [1], "starts": {"HSE06": 1, "r²SCAN": 14}, "largest_force_ev_per_angstrom": 0.036, "relaxed_positions_of_atoms_that_moved_over_0.15_angstrom": {"Al11": [5.53, 8.83, 8.53], "Al43": [4.51, 10.25, 0.12], "N65": [4.36, 1.23, 3.33], "N75": [5.07, 8.49, 0.22], "N81": [4.24, 1.8, 0.43]}}, {"charge": "−1", "unpaired_electrons": 0, "carriers": "on or beside the defect", "lowest_of_the_charges_tried_at_fermi_levels": "above 2.43 eV", "formation_energy_in_r2scan_ev": 3.44, "correction_included_in_hse06_ev": 0.15, "bonds_of_the_added_Si": "N at 1.74, N at 1.78, N at 1.80, Al at 2.39 Å", "other_minima": [{"uncorrected_energy_over_this_in_hse06_ev": 0.22, "unpaired_electrons": 0}], "unpaired_electrons_tried_in_either_method": [0, 2], "starts": {"HSE06": 2, "r²SCAN": 30}, "largest_force_ev_per_angstrom": 0.018, "relaxed_positions_of_atoms_that_moved_over_0.15_angstrom": {"Al7": [2.51, 3.39, 1.78], "Al11": [5.54, 8.82, 8.48], "Al19": [2.11, 4.37, 4.1], "Al23": [6.23, 1.67, 0.29], "Al34": [0.4, 4.29, 0.62], "Al41": [3.74, 7.35, 0.04], "Al43": [4.37, 10.21, -0.05], "Al45": [4.16, 5.77, 1.86], "Al51": [6.84, 8.88, 0.49], "N57": [0.72, 3.92, 2.7], "N59": [4.55, 5.64, 0.07], "N61": [6.73, 10.63, 1.37], "N64": [6.78, 1.31, 9.01], "N75": [5.1, 8.57, 0.11], "N80": [3.12, 10.13, 1.41], "N81": [4.39, 1.46, 0.29], "N90": [1.27, 1.02, 3.47], "N98": [3.54, 4.44, 2.92], "N102": [4.01, 10.01, 8.5], "Si108": [3.53, 1.22, 1.85]}}]}